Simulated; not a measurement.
{"series": "on bare Ge(100), with buckled dimers (p(2×2)): first TiL₄ dissociates at its bond to L; and in this step the fragment gives L to the face", "what_changes": "the ligand L", "about": "These values are gathered from the members' own records, and the series may have further members that aren't given here. A pair of members is compared in the methods that have both. The methods disagree on it if two put it in opposite orders, each by more than any stated margin, and it's otherwise too close to tell if one is within that margin. Signs are counted likewise. A percentage is null where the mean size is within the margin. Agreement between methods doesn't show that they're right.", "quantities": [{"quantity": "the barrier from the lowest earlier minimum on the surface to the saddle, in eV", "methods_and_checks": ["Plane-wave PAW DFT on slabs in the DFT code, with no zero-point terms. A learned potential proposed the structures, r²SCAN+rVV10 converged them, and any other method is a single point on those. This sort of step hasn't been checked against measurements. Where 17 of our saddles' energies from the gas were set against experiments, mostly for small molecules on silicon and metals, r²SCAN+rVV10 was off by 0.38 eV on average (70% of their mean size), and too low in 16. On the same structures the error was 0.30 eV (55%) in rev-vdW-DF2, 0.28 eV (51%) in RPBE. RPBE has no dispersion term, so can put a state that dispersion binds, as it does a large adsorbed molecule, far too high. The methods' agreement is therefore also counted without it."], "members": [{"member": "Cl", "note": "Its own record lists a doubt.", "r²SCAN+rVV10": 1.38, "HSE06-D3(BJ)": 1.13, "rev-vdW-DF2": 1.61, "RPBE": 1.67}, {"member": "NMe₂", "r²SCAN+rVV10": 3.1, "HSE06-D3(BJ)": 3.25, "rev-vdW-DF2": 2.77, "RPBE": 3.02}], "agreement": {"margin": 0.03, "all methods but RPBE": {"on_each_member's_sign": {"agree": 2, "disagree": 0}, "on_each_pair's_order": {"agree": 1, "disagree": 0}}, "all methods": {"on_each_member's_sign": {"agree": 2, "disagree": 0}, "on_each_pair's_order": {"agree": 1, "disagree": 0}}, "HSE06-D3(BJ) against r²SCAN+rVV10": {"on_each_member's_sign": {"agree": 2, "disagree": 0}, "on_each_pair's_order": {"agree": 1, "disagree": 0}, "mean_difference": -0.05, "mean_absolute_difference_as_percent_of_the_mean_size": 8.9, "mean_absolute_difference_in_changes_between_members_as_percent_of_their_mean_size": 23.3}, "rev-vdW-DF2 against r²SCAN+rVV10": {"on_each_member's_sign": {"agree": 2, "disagree": 0}, "on_each_pair's_order": {"agree": 1, "disagree": 0}, "mean_difference": -0.05, "mean_absolute_difference_as_percent_of_the_mean_size": 12.5, "mean_absolute_difference_in_changes_between_members_as_percent_of_their_mean_size": 32.6}, "RPBE against r²SCAN+rVV10": {"on_each_member's_sign": {"agree": 2, "disagree": 0}, "on_each_pair's_order": {"agree": 1, "disagree": 0}, "mean_difference": 0.105, "mean_absolute_difference_as_percent_of_the_mean_size": 8.3, "mean_absolute_difference_in_changes_between_members_as_percent_of_their_mean_size": 21.5}}}, {"quantity": "the largest rise on the whole way from the reactants to the products, any desorption included, in eV", "methods_and_checks": ["Plane-wave PAW DFT on slabs in the DFT code, with no zero-point terms. A learned potential proposed the structures, r²SCAN+rVV10 converged them, and any other method is a single point on those. This sort of step hasn't been checked against measurements. Where 17 of our saddles' energies from the gas were set against experiments, mostly for small molecules on silicon and metals, r²SCAN+rVV10 was off by 0.38 eV on average (70% of their mean size), and too low in 16. On the same structures the error was 0.30 eV (55%) in rev-vdW-DF2, 0.28 eV (51%) in RPBE. RPBE has no dispersion term, so can put a state that dispersion binds, as it does a large adsorbed molecule, far too high. The methods' agreement is therefore also counted without it."], "members": [{"member": "Cl", "note": "Its own record lists a doubt.", "r²SCAN+rVV10": 1.38, "HSE06-D3(BJ)": 1.13, "rev-vdW-DF2": 1.61, "RPBE": 1.67}, {"member": "NMe₂", "r²SCAN+rVV10": 3.1, "HSE06-D3(BJ)": 3.25, "rev-vdW-DF2": 2.77, "RPBE": 3.02}], "agreement": {"margin": 0.03, "all methods but RPBE": {"on_each_member's_sign": {"agree": 2, "disagree": 0}, "on_each_pair's_order": {"agree": 1, "disagree": 0}}, "all methods": {"on_each_member's_sign": {"agree": 2, "disagree": 0}, "on_each_pair's_order": {"agree": 1, "disagree": 0}}, "HSE06-D3(BJ) against r²SCAN+rVV10": {"on_each_member's_sign": {"agree": 2, "disagree": 0}, "on_each_pair's_order": {"agree": 1, "disagree": 0}, "mean_difference": -0.05, "mean_absolute_difference_as_percent_of_the_mean_size": 8.9, "mean_absolute_difference_in_changes_between_members_as_percent_of_their_mean_size": 23.3}, "rev-vdW-DF2 against r²SCAN+rVV10": {"on_each_member's_sign": {"agree": 2, "disagree": 0}, "on_each_pair's_order": {"agree": 1, "disagree": 0}, "mean_difference": -0.05, "mean_absolute_difference_as_percent_of_the_mean_size": 12.5, "mean_absolute_difference_in_changes_between_members_as_percent_of_their_mean_size": 32.6}, "RPBE against r²SCAN+rVV10": {"on_each_member's_sign": {"agree": 2, "disagree": 0}, "on_each_pair's_order": {"agree": 1, "disagree": 0}, "mean_difference": 0.105, "mean_absolute_difference_as_percent_of_the_mean_size": 8.3, "mean_absolute_difference_in_changes_between_members_as_percent_of_their_mean_size": 21.5}}}]}